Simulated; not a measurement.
{"formula": "Ba8SrB6N12", "space_group": "Pm-3m", "property": "spin–orbit splittings at the band edges", "method": {"name": "r²SCAN with spin–orbit coupling", "program": "dft", "known_error": "In our tests on 11 semiconductors with no atom heavier than tellurium, r²SCAN's split-off energies were typically 5% under the measured ones (in Carrier and Wei, arXiv:cond-mat/0403409), while its gaps are usually too narrow, and its spin splittings have had only one test against measurement (Sakano et al., arXiv:1205.3005)."}, "notes": ["The bands, and so the gap, were made self-consistent with spin–orbit coupling, with no atom moved.", "The crystal has an inversion, which with time reversal keeps every level twofold, so no band's spins are split.", "But for a few atoms, the crystal's cell is nearly 2 copies of a smaller one. The smaller cell's bands and phonon branches are folded into this one's zone, so a gap may be direct, or a state or mode lie at Γ, only by that folding.", "The remaining notes are on the crystal's structure and ground state.", "The gap in r²SCAN is typically 20 to 30% too narrow, by our tests."], "structure": {"cell": {"a": 7.973}, "sites": [["Ba", "8g", 0.2619, 0.2619, 0.2619], ["Sr", "1a", 0, 0, 0], ["B", "3c", 0, 0.5, 0.5], ["B", "3d", 0.5, 0, 0], ["N", "6e", 0.3306, 0, 0], ["N", "6f", 0.1681, 0.5, 0.5]], "relaxed_in": "r²SCAN", "starting_structure": "a calculated one from the Materials Project"}, "values": {"r²SCAN_gap_without_the_coupling_eV": 2.61, "r²SCAN_gap_with_the_coupling_eV": 2.55, "valence_top_at": "Γ", "conduction_bottom_at": "Γ", "valence_spin_splitting_meV": 0, "valence_spin_splitting_coefficient_α_eV_Å": 0, "conduction_spin_splitting_meV": 0, "conduction_spin_splitting_coefficient_α_eV_Å": 0}, "ground_state": {"method": "r²SCAN", "program": "dft", "energy_above_hull_meV_per_atom": 0, "magnetic_order": "none"}, "notes_on_the_results": {"notes": ["Without the coupling, the valence edge at Γ is a threefold level. With it, the second pair of levels there lies under 1 meV lower than the first, and the third 49 meV lower. The closest fit to one threefold level has a split-off energy of 49 meV. That doesn't count as a value, since without the coupling another level lies only 11 meV beyond it, and may be among those pairs.", "Without the coupling, the conduction edge isn't a threefold level that lies clear of the other bands, so it gets no split-off energy."]}, "run_times": {"this_property": ["r²SCAN+SOC single point with band energies (27 atoms, 3×3×3 k-mesh, with a search for the band edges over many further k-points): 18 s on 16 vCPUs (AMD EPYC)."]}}